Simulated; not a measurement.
{"formula": "La4MnOS6", "space_group": "P6_3mc", "property": "magnetic ground state among collinear orders", "method": {"name": "r²SCAN", "program": "dft", "known_error": "On insulators without a U in our tests, it told rightly whether a magnet has a net moment or is an antiferromagnet in 124 of 135, missed measured ordered moments by 0.4 μB on average, and gave an order to 9 of 22 that really have none."}, "notes": ["The moments are spins alone, and a site's is that within a sphere whose radius is about 0.4 of its atom's shortest bond."], "caution": "Some of these results are doubtful; see the notes after them.", "values": {"magnetic_order": "antiferromagnetic", "kind_of_order_is_decided_in_this_method": true, "net_moment_μB_per_formula_unit": 0.0, "site_moments_μB": {"Mn": [4.25, -4.25]}, "list_of_orders": [{"order": "the ground state's order (spins opposed in all of the Mn–Mn pairs at 3.43 Å and none at 9.52 Å)", "energy_meV_per_magnetic_atom": -29}, {"order": "spins opposed in all of the Mn–Mn pairs at 3.43 Å and 2/3 at 9.52 Å", "energy_meV_per_magnetic_atom": -29}, {"order": "spins opposed in half of the Mn–Mn pairs at 3.43 Å and none at 9.52 Å", "energy_meV_per_magnetic_atom": -15.8}, {"order": "spins opposed in half of the Mn–Mn pairs at 3.43 Å and 2/3 at 9.52 Å", "energy_meV_per_magnetic_atom": -15.6}, {"order": "parallel spins", "energy_meV_per_magnetic_atom": 0}]}, "structure": {"cell": {"a": 9.518, "c": 6.855}, "sites": [["La", "2b", "1/3", "2/3", 0], ["La", "6c", 0.1976, 0.8024, 0.4673], ["Mn", "2a", 0, 0, 0.28], ["O", "2b", "1/3", "2/3", 0.3459], ["S", "6c", 0.1231, 0.8769, 0.0681], ["S", "6c", 0.4694, 0.5306, 0.7454]], "relaxed_in": "r²SCAN", "starting_structure": "a measured one from the Crystallography Open Database"}, "ground_state": {"method": "r²SCAN", "program": "dft", "energy_above_hull_meV_per_atom": 15}, "notes_on_the_results": {"notes": ["By their coarse meshes of k-points, the list's energies can be several meV off.", "Spins are opposed in all of the Mn–Mn pairs at 3.43 Å. The spins form alternating (001) layers, 3.4 Å apart.", "This is the lowest state found from six collinear starts. The list's distances and energies, per Mn, are from rougher runs with fewer k-points, on the structure relaxed from parallel spins. With the full k-points, and relaxed only where that promised a gain, this state lies 29 meV per Mn below parallel spins. The list leaves out further states, from −0.3 up.", "Without a U, the gap in r²SCAN of a compound with moments on an open d shell can be several times too narrow."]}}